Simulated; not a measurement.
{"formula": "Hg3Te2S", "space_group": "Imm2", "property": "relaxed structure and formation energy", "method": {"name": "r²SCAN+rVV10", "program": "our DFT code", "known_error": "On compounds with a large volume per atom in our tests, it missed measured formation enthalpies by 0.06 eV per atom and volumes by 1.7% on average. Its competing phases and elements may have used one too. Put on one zero, their energies agreed within 0.13 meV per atom in nine of ten, but about one magnetic run in fifty ended in another state."}, "notes": ["A learned potential took the relaxation's first steps, and DFT finished it. No distortion of lower symmetry was looked for, except any that an order of spins or orbitals brings, so the crystal may be unstable against one.", "The values with spin–orbit coupling rest on a further run, with no atom moved. All the others leave it out. In our tests on six compounds, our DFT code and VASP differed by 0.01 eV per atom on average in the coupling's effect on the formation energy.", "The hull is built from a list of measured and predicted phases of these elements, in the same method. Most of those were relaxed by a learned potential and then loosely by DFT, which in a few left the potential's cell as it was.", "A label such as Hg1 counts that element's sites, in the structure's order.", "The formation energy is relative to solid Hg, trigonal Te and orthorhombic S₈.", "Our list of phases has no other structure of this formula, so none was compared.", "Its two gaps alone don't show whether spin–orbit coupling has inverted the bands."], "caution": "Some of these results are doubtful; see the notes after them.", "values": {"formation_energy_eV_per_atom": -0.159, "energy_above_hull_meV_per_atom": 29, "cohesive_energy_eV_per_atom": 1.88, "band_gap_eV": 0.0, "states_at_fermi_level_per_eV_per_atom": 0.006, "unenhanced_sommerfeld_coefficient_mJ_per_K2_per_mol_of_atoms": 0.014, "density_g_per_cm3": 7.83, "volume_Å3_per_atom": 31.44, "magnetic_order": "none", "formation_energy_with_spin_orbit_eV_per_atom": -0.174, "band_gap_with_spin_orbit_eV": 0.05, "dimensions_of_bonding": 3, "is_polar": true, "nearest_neighbours_Å": {"Hg–S": 2.54, "Hg–Te": 2.81}, "neighbours": {"Hg1": "2 S at 2.62 Å and 2 Te at 2.81 Å [HgS₂Te₂ tetrahedron, angles 106 to 117°]", "Hg2": "1 S at 2.54 Å and 3 Te (2 at 2.81 and 1 at 2.85 Å) [HgSTe₃ tetrahedron, angles 104 to 115°]", "Te": "4 Hg (3 at 2.81 and 1 at 2.85 Å)", "S": "4 Hg (2 at 2.54 and 2 at 2.62 Å)"}, "lowest_mixture_of_other_formulas": [{"formula": "HgTe", "space_group": "F-43m", "share_of_atoms": 0.667, "formation_energy_eV_per_atom": -0.161, "structure_is_from": "the Materials Project"}, {"formula": "HgS", "space_group": "P3_221", "share_of_atoms": 0.333, "formation_energy_eV_per_atom": -0.242, "structure_is_from": "the Materials Project"}], "energy_above_that_mixture_meV_per_atom": 29}, "structure": {"cell": {"a": 4.471, "b": 13.457, "c": 6.271}, "sites": [["Hg", "2a", 0, 0, 0], ["Hg", "4d", 0, 0.3488, 0.0388], ["Te", "4d", 0, 0.1666, 0.2705], ["S", "2b", 0, 0.5, 0.2823]], "relaxed_in": "r²SCAN+rVV10", "before_relaxation": {"source": "a calculated one from the Alexandria database", "space_group": "Imm2", "cell": {"a": 4.551, "b": 13.698, "c": 6.393}, "sites": [["Hg", "2a", 0, 0, 0], ["Hg", "4d", 0, 0.3478, 0.0377], ["Te", "4d", 0, 0.1664, 0.2698], ["S", "2b", 0, 0.5, 0.2787]]}}, "notes_on_the_results": {"notes": ["The states at the Fermi level are averaged over about 0.1 eV. The mesh of k-points doesn't resolve so few, so they and the Sommerfeld coefficient are only rough.", "Through its 2 Te and 2 S, Hg1 shares corners with 12 Hg (Hg–S/Te–Hg 108 to 117°). Through its 3 Te and 1 S, Hg2 shares corners with 12 Hg (Hg–S/Te–Hg 106 to 112°).", "The relaxed crystal is itself among the listed phases, one from Alexandria.", "No lower state came from starting with parallel spins.", "Any gap is under 0.05 eV, as the valence and conduction bands touch or nearly do. They are at most 0.01 eV apart.", "Its bands, in r²SCAN+rVV10, touch or overlap only slightly, and that functional can close a real gap."]}, "run_times": {"relaxation_and_ground_state": ["The learned potential PET-MAD, first guess at the structure, which DFT may not use (6 atoms): 14 s on 4 vCPUs (AMD EPYC).", "Our DFT code, r²SCAN+rVV10 single point, 5 runs (6 atoms): from 14 s (200 k-points, spin-polarised, light settings) to 42 s (480 k-points) on 4 vCPUs, summing to 2.1 min.", "Our DFT code, r²SCAN+rVV10 relaxation, 2 runs (6 atoms): 14 s (120 k-points, 6 steps) and 17 s (192 k-points, 2 steps) on 4 vCPUs (Intel Xeon 6975P-C).", "Our DFT code, r²SCAN+rVV10 single point with band energies, 4 runs (6 atoms, 240 k-points): from 15 s (bands at 17 k-points) to 43 s (bands at 640 k-points) on 4 vCPUs (Intel Xeon), summing to 1.9 min.", "Our DFT code, r²SCAN+rVV10 single point with density of states (6 atoms, 135 k-points, 1,080-point k-mesh for the density of states): 59 s on 4 vCPUs (Intel Xeon Platinum 8488C).", "Our DFT code, r²SCAN+rVV10+SOC single point with density of states (6 atoms, 135 k-points, 1,080-point k-mesh for the density of states): 8 s on one H100 GPU.", "Our DFT code, r²SCAN+rVV10+SOC single point with band energies (6 atoms, 135 k-points, bands at 13 k-points): 66 s on 4 vCPUs (Intel Xeon Platinum 8488C).", "Our DFT code, r²SCAN+rVV10+SOC single point with band energies (6 atoms, 135 k-points, with a search for the band edges over many further k-points): 4 s on one H100 GPU.", "Together these used 27 vCPU-minutes and 12 s of an H100."]}}